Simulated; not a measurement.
{"formula": "Ba3CaTi2O8", "space_group": "P-3m1", "property": "refractive index and optical absorption", "method": {"name": "r²SCAN by independent particles, moved to HSE06's gap, without excitons, local fields, phonons or spin–orbit coupling", "program": "dft", "known_error": "In our tests on 54 crystals with direct gaps over 1.2 eV, it missed the refractive index measured below the gap by 3% on average, while Abbe numbers were about a quarter too high, and absorption near the edge was often only half the measured."}, "notes": ["The onsets share the error of HSE06's gap. In our tests on 35 oxides of early transition metals to which it gave over 4 eV, HSE06's gap was always wider than the measured one, mostly an edge of absorption, by 1.0 eV on average.", "The remaining notes are on the crystal's structure and ground state.", "In a wide-gap oxide of Ti, V, Nb, Ta, Mo or W, the gap in r²SCAN is typically 0 to 15% below the measured edge of absorption, by our tests."], "values": {"refractive_index_at_long_wavelengths": 1.91, "electronic_permittivity": 3.66, "refractive_index_at_589_nm": 1.95, "refractive_index_at_589_nm_by_polarisation": {"across c": 1.91, "along c": 2.01}, "birefringence_at_long_wavelengths": 0.093, "birefringence_at_589_nm": 0.099, "abbe_number": 36, "onset_of_direct_absorption_at_1_per_μm_eV": 5.97, "onset_above_band_gap_eV": 0.04, "onset_of_direct_absorption_at_10_per_μm_eV": 6.15, "direct_absorption_at_589_nm_per_μm": 0, "efficiency_of_an_ideal_solar_cell_0.5_μm_thick_by_direct_absorption_percent": 0.0}, "structure": {"cell": {"a": 5.973, "c": 7.56}, "sites": [["Ba", "1a", 0, 0, 0], ["Ba", "2d", "1/3", "2/3", 0.3462], ["Ca", "1b", 0, 0, 0.5], ["Ti", "2d", "1/3", "2/3", 0.79], ["O", "2d", "1/3", "2/3", 0.0252], ["O", "6i", 0.1717, 0.8283, 0.6937]], "relaxed_in": "r²SCAN", "starting_structure": "a calculated one from the Alexandria database"}, "ground_state": {"method": "r²SCAN", "program": "dft", "energy_above_hull_meV_per_atom": 9, "magnetic_order": "none"}, "notes_on_the_results": {"notes": ["Every transition is moved up by 0.86 eV, which makes the least direct gap 5.95 eV, as in HSE06. The band gap in HSE06 is 5.93 eV, and without phonons nothing is absorbed between the two.", "The transition across r²SCAN's least direct gap, at Γ, is allowed: its Kane energy 2|p|²/m is 1.02 eV, as a mean over polarisations (0.80 across c and 1.5 along c). Several states lie at each end, and the Kane energy is summed over those at one end.", "The polarisations' onsets lie close together: their spread, from where one reaches 1 per μm to where all do, is 0.01 eV.", "Up to 13 eV, the mean ε₂, smoothed, has a peak of 7.4 at 8.4 eV."]}, "run_times": {"this_property": ["HSE06 single point with band energies (14 atoms, 36 k-points, bands at 3 k-points): 22 s on 16 vCPUs (AMD EPYC).", "r²SCAN single point with independent-particle optics, 2 runs (14 atoms, 100 k-points): 47 s (1 k-point for the optics, 60 empty bands) and 33 min (78 empty bands) on 4 vCPUs (Intel Xeon).", "Together these used 2.3 vCPU-hours."]}}